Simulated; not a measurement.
{"step": "NH* → H* + N*", "face": "η₂-CuAl(001)", "about": "Part of a network of reactions for the thermal atomic layer deposition of CuAl on itself. The slab was cut from the crystal at rev-vdW-DF2's lattice (a = 12.064, b = 4.085, c = 6.914 Å), and is 11.3 Å thick, with its lowest 70% of atoms held and Al and Cu outermost. That cell is monoclinic, with β = 124.9°. In rev-vdW-DF2 it had the lowest surface energy of 43 endings of 6 low-index faces that aren't polar, each in its smallest cell, at chemical potentials midway between those of the film's equilibria with its two neighbouring solids. In rev-vdW-DF2's tests of this slab with Cl, CO and an adatom, a finer k-mesh than the energies' moved an energy of adsorption by up to 0.02 eV (1.6%), a wider cell (where the site was the same) by 0.01 eV (1.1%), and more held layers by 0.05 eV (3.6%), where the percentages are of those energies' mean size. The film is taken to be this form of the crystal, though it may grow in another, or be amorphous.", "method": "Plane-wave PAW DFT in our DFT code. rev-vdW-DF2 made the structures and vibrations, from starts that learned potentials proposed, and r²SCAN+rVV10, optB88-vdW and RPBE are single points on those structures. optB88-vdW is close kin to rev-vdW-DF2, so their agreement shows little, and RPBE has no dispersion, so it binds large fragments too weakly. A star marks what is adsorbed. Each fragment is alone in its cell on a clean face, where a film that grows is crowded and rough. Energies are electronic, with no zero-point energy unless they say so. The slab is Al60Cu55, with its lowest 80 atoms held, in a cell of 1.23 nm² by 27.5 Å, with a dipole correction. Its k-mesh is 2×2 shifted for structures and 3×3 shifted for energies, which are extrapolated from a Gaussian smearing of 0.2 eV. Each energy had a search for lower electronic states. rev-vdW-DF2's also tested for a magnet, and the other methods have spin only where it found one. Wavenumbers are with the slab held still, so by the reduced mass the stretch of a bond to one of its atoms is too low, by up to about half where that atom is much the lighter. Reactants and products are each at their lowest found, and apart, from runs that aren't among those timed here. Atoms count as bonded within 1.22 times the sum of their covalent radii plus 0.1 Å, and hollows of different stacking aren't told apart.", "search": "The learned potential PET-MAD began 18 scans and 40 guesses with the bonds half made, and refined the lowest, which it also tried at 24 other places. Another learned potential climbed from 32 copies of the lowest tops. DFT tried 3 of the lowest paths, and a lower one may exist. Moves between sites and conformers are taken to be faster than the step. One calculator jumped between all these structures, which is the likely cause of any warning on its trajectory's energy.", "known_errors": ["Against 15 barriers of small molecules on Ru, Rh, Ir and NiAl, derived from measurements (three are those of functionals that match molecular beams, one of them RPBE), the mean absolute error was 0.41 eV (46% of the mean size) in rev-vdW-DF2, 0.50 (55%) in r²SCAN+rVV10, 0.35 (39%) in optB88-vdW and 0.16 (18%) in RPBE. On average rev-vdW-DF2 put the 7 from the gas 0.56 eV (77%) too low, the 5 splittings on the surface 0.29 eV (31%) too low and the 3 recombinations 0.28 eV (22%) too high. In rev-vdW-DF2, 29 differences between them of over 0.2 eV (0.87 on average) were 58% off, and 86% had the right sign. So rev-vdW-DF2 missed our pass mark (0.2 eV and 25%, with differences under 50% off and 85% right in sign). RPBE met it. Trends between faces are barely tested. No measured case had a halogen, a precursor or a large ligand, or was on Mo or a silicide.", "A random 162 steps were searched again on PET-MAD alone, about three times as hard and from another seed. In rev-vdW-DF2 its top was over 0.1 eV lower (about 14% of a typical barrier) in 24, and that much higher in 11. Only 10 of the lower ones were converged saddles that lead to the products, and those were at most 0.5 eV lower.", "As a test of the program alone, VASP made r²SCAN+rVV10 single points on the same structures for 1099 steps of smaller fragments without spin. Its barriers differed from our DFT code's by a mean 0.004 eV (0.6% of their mean size), and by at most 0.03."], "outcome": "The top is a saddle that was converged on DFT's forces, with a negative curvature along its mode. DFT relaxations from its two sides gave the structures before and after it. Those could stop at 0.05 eV/Å, so either may be a shelf and no true minimum.", "top_above_the_reactants_eV": {"rev-vdW-DF2": 1.72, "r²SCAN+rVV10": 1.8, "optB88-vdW": 1.77, "RPBE": 1.89, "range": "0.17 eV, 9% of their mean size (0.08 eV without RPBE)"}, "reaction_energy_eV": {"rev-vdW-DF2": 0.52, "r²SCAN+rVV10": 0.41, "optB88-vdW": 0.48, "RPBE": 0.62, "range": "0.21 eV, 41% of their mean size (0.11 eV without RPBE)", "signs": "agree"}, "rates": {"about": "By transition-state theory, at kT/h over the highest in free energy of the top and the two sides, with no tunnelling, diffusion or count of equivalent paths. Where two fragments meet, a constant is per site, and is to be multiplied by both coverages. The adsorbate's atoms vibrate harmonically on a rigid slab, with imaginary modes and those under 50 cm⁻¹ raised to that, which understates the entropy of what is loosely bound.", "°C": [200, 300, 400], "forward": {"rev-vdW-DF2_zero_point_change_to_the_top_eV": -0.17, "rev-vdW-DF2_prefactor_over_the_top_at_300_°C_per_s": "5.2e+12", "log10_rate_constant_per_s": {"rev-vdW-DF2": [-3.8, -0.9, 1.2], "r²SCAN+rVV10": [-4.7, -1.6, 0.5], "optB88-vdW": [-4.3, -1.3, 0.8], "RPBE": [-5.6, -2.4, -0.1], "range": [1.8, 1.5, 1.3], "range_without_RPBE": [0.9, 0.7, 0.7]}}, "backward": {"rev-vdW-DF2_zero_point_change_to_the_top_eV": -0.07, "rev-vdW-DF2_prefactor_over_the_top_at_300_°C_per_s": "8.4e+12", "log10_rate_constant_per_s": {"rev-vdW-DF2": [0.8, 3.0, 4.5], "r²SCAN+rVV10": [-1.2, 1.3, 3.1], "optB88-vdW": [0.0, 2.3, 3.9], "RPBE": [0.1, 2.3, 4.0], "range": [2.0, 1.7, 1.4], "range_without_RPBE": [2.0, 1.7, 1.4]}}}, "in_rev-vdW-DF2": {"apart": {"NH*": "N to 2 Al", "H*": "H to 1 Al", "N*": "N to 2 Al and 2 Cu"}, "along_the_path": {"before": {"eV_against_the_top_on_the_structures_mesh": -1.7, "parting_N1–H2_Å": 1.02, "bonded": "N to 2 Al"}, "top": {"eV_against_the_top_on_the_structures_mesh": 0.0, "parting_N1–H2_Å": 1.69, "bonded": "N to 2 Al and 1 Cu; H to 1 Al and 1 Cu"}, "after": {"eV_against_the_top_on_the_structures_mesh": -0.54, "parting_N1–H2_Å": 2.83, "bonded": "N to 2 Al and 2 Cu; H to 1 Al and 1 Cu"}}, "at_the_top": {"bonds_to_the_slab_Å": {"N1–Al(s)": [1.84, 1.86], "N1–Cu(s)": [2.22], "H2–Cu(s)": [1.76], "H2–Al(s)": [1.93]}, "bader_charge_e": -2.05, "bader_charges_e": {"N1": -1.76, "H2": -0.29}, "work_function_eV": {"clean": 4.09, "with_it": 4.26}, "d_band_centre_of_the_bonded_atoms_when_clean_eV": -3.68, "largest_move_of_a_slab_atom_Å": 0.4, "wavenumbers_cm-1": "1101i 233 348 660 729 932", "structure_Å": "N1 0.00 0.00 0.68; H2 1.59 0.49 0.97; Cu(s) 0.77 0.06 -1.40; Al(s) -0.67 1.62 0.11; Al(s) -0.36 -1.77 0.22; Al(s) 2.98 -0.28 -0.12; Cu(s) 1.99 1.93 0.05"}}, "run_times": ["a search for a fragment's poses with the learned potential PET-MAD (117 atoms): 193 s on 16 vCPUs (Intel Xeon).", "a search for a step's saddles with the learned potential PET-MAD (117 atoms): 1,215 s on 16 vCPUs (Intel Xeon).", "rev-vdW-DF2 search for a saddle and its ends in our DFT code, with the learned potential PET-MAD choosing the steps, 2 runs (117 atoms): 942 to 1,004 s each on 16 vCPUs (AMD EPYC, Intel Xeon).", "rev-vdW-DF2 relaxation of a slab in our DFT code (115 atoms): 109 s on 16 vCPUs (Intel Xeon).", "rev-vdW-DF2 single point on a slab in our DFT code, with a search for lower electronic states, 3 runs (115 to 117 atoms): 61 to 719 s each on 16 vCPUs (Intel Xeon).", "r²SCAN+rVV10 single point on a slab in our DFT code, with a search for lower electronic states, 2 runs (115 to 117 atoms): 171 to 493 s each on 16 vCPUs (AMD EPYC, Intel Xeon).", "optB88-vdW single point on a slab in our DFT code, with a search for lower electronic states, 2 runs (115 to 117 atoms): 184 to 266 s each on 16 vCPUs (Intel Xeon).", "RPBE single point on a slab in our DFT code, with a search for lower electronic states, 2 runs (115 to 117 atoms): 43 to 66 s each on 16 vCPUs (AMD EPYC).", "searches for saddles and their ends with a learned potential, and not DFT (117 atoms): 16 s on one shared H100.", "rev-vdW-DF2 force constants of an adsorbate by finite differences in our DFT code (117 atoms): 281 s on 16 vCPUs (AMD EPYC)."]}